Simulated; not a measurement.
{"formula": "RbNaTl4", "space_group": "P6/mmm", "property": "plasma frequency and Fermi velocity", "method": {"name": "r²SCAN", "program": "The DFT code and BoltzTraP2 26.3.1", "known_error": "In our tests on 28 metals, its plasma frequencies missed the measured ones by 13% in the median and were mostly too high, most of all in the magnets Fe and FeSn, at 1.7 and 2.6 times the measured."}, "notes": ["BoltzTraP2 interpolated the bands from 105 irreducible k-points. The sums over the Fermi surface are at 300 K, without spin–orbit coupling. The plasma frequency is Drude's, unscreened. All electrons are taken to have one mean free path λ, which isn't calculated. Correlations that make electrons heavier are left out."], "structure": {"cell": {"a": 5.258, "c": 8.615}, "sites": [["Rb", "1a", 0, 0, 0], ["Na", "1b", 0, 0, 0.5], ["Tl", "4h", "1/3", "2/3", 0.3059]], "relaxed_in": "r²SCAN", "starting_structure": "a calculated one from the Alexandria database"}, "values": {"plasma_frequency_eV": 3.56, "rms_fermi_velocity_1e5_m_per_s": 5.86, "resistivity_times_mean_free_path_1e-16_ohm_m2": 23.9, "lowest_plasma_frequency_eV": 1.91, "highest_plasma_frequency_eV": 4.14, "resistivity_times_mean_free_path_along_best_axis_1e-16_ohm_m2": 18.0, "resistivity_times_mean_free_path_along_worst_axis_1e-16_ohm_m2": 68.9}, "ground_state": {"method": "r²SCAN", "program": "dft", "energy_above_hull_meV_per_atom": 9, "magnetic_order": "none"}, "notes_on_the_results": {"notes": ["The plasma frequency is 4.14 eV in the ab plane and 1.91 along c, with a root mean square of 3.56. On their own k-mesh, these sums have 0.48 states per eV and atom at the Fermi level.", "The resistivity times λ is 18.0 × 10⁻¹⁶ Ω m² in the ab plane and 68.9 along c, with a harmonic mean of 23.9.", "The remaining notes are on the crystal's structure and ground state.", "Spin–orbit coupling takes the ground state's density of states at the Fermi level from 0.47 to 0.37 per eV per atom."]}, "run_times": {"this_property": ["r²SCAN single point with band energies, 2 runs (6 atoms, 320 k-points): 12 s (bands at 48 k-points) and 13 s (bands at 105 k-points) on 4 vCPUs (Intel Xeon).", "r²SCAN single point with band energies (6 atoms, 320 k-points, bands at 320 k-points): 6 s on 16 vCPUs (Intel Xeon).", "BoltzTraP2, band interpolation and Boltzmann transport, 2 runs (6 atoms, 4 bands): 5 s (48 irreducible k-points) and 7 s (105 irreducible k-points) on 4 vCPUs (AMD EPYC).", "Together these used 4.1 vCPU-minutes."]}}